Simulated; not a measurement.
{"formula": "ScAsO4", "space_group": "Cmcm", "property": "refractive index and optical absorption", "method": {"name": "r²SCAN by independent particles, moved to HSE06's gap, without excitons, local fields, phonons or spin–orbit coupling", "program": "dft", "known_error": "In our tests on 54 crystals with direct gaps over 1.2 eV, it missed the refractive index measured below the gap by 3% on average, while Abbe numbers were about a quarter too high, and absorption near the edge was often only half the measured."}, "notes": ["Coordinates of k are in the reciprocal axes of the conventional cell.", "The remaining notes are on the crystal's structure and ground state.", "The gap in r²SCAN is typically 20 to 30% too narrow, by our tests."], "caution": "The crystal's structure or ground state is in some doubt; see the notes after the results.", "structure": {"cell": {"a": 5.533, "b": 8.27, "c": 6.686}, "sites": [["Sc", "4a", 0, 0, 0], ["As", "4c", 0, 0.3527, 0.25], ["O", "8f", 0, 0.2437, 0.0415], ["O", "8g", 0.248, 0.9737, 0.25]], "relaxed_in": "r²SCAN", "starting_structure": "a calculated one from the Alexandria database"}, "values": {"refractive_index_at_long_wavelengths": 1.81, "electronic_permittivity": 3.26, "refractive_index_at_589_nm": 1.83, "refractive_index_at_589_nm_by_polarisation": {"along a": 1.78, "along b": 1.87, "along c": 1.84}, "birefringence_at_long_wavelengths": 0.084, "birefringence_at_589_nm": 0.09, "abbe_number": 47, "onset_of_direct_absorption_at_1_per_μm_eV": 6.11, "onset_above_band_gap_eV": 1.11, "onset_of_direct_absorption_at_10_per_μm_eV": 6.68, "direct_absorption_at_589_nm_per_μm": 0, "efficiency_of_an_ideal_solar_cell_0.5_μm_thick_by_direct_absorption_percent": 0.0}, "ground_state": {"method": "r²SCAN", "program": "dft", "energy_above_hull_meV_per_atom": 38, "magnetic_order": "none"}, "notes_on_the_results": {"notes": ["Every transition is moved up by 1.38 eV, which makes the least direct gap 5.19 eV, as in HSE06. The band gap in HSE06 is 5.01 eV, and without phonons nothing is absorbed between the two.", "The transition across r²SCAN's least direct gap, at the zone-boundary point k = (0, 1, 0), is forbidden or nearly so: its Kane energy 2|p|²/m is under 0.01 eV. The first transition at that point whose mean Kane energy is 1 eV or more lies 2.08 eV higher.", "Direct absorption that is under 1 per μm, but can still matter in a thick piece, begins at the least direct gap of 5.19 eV.", "Some polarisation reaches 1 per μm at 5.73 eV, and at 6.45 eV all of them do, a spread of 0.72 eV. By axis, it is first reached at 5.73 eV along a, 6.45 eV along b and 6.41 eV along c.", "Up to 12 eV, the mean ε₂, smoothed by 0.1 eV, has peaks of 4.2 at 7.8 eV, 3.6 at 9.1 eV, 4.3 at 10.1 eV and 3.8 at 11.5 eV.", "The onsets share the error of HSE06's gap. In our tests on crystals other than halides to which it gave 4 to 6 eV, HSE06 missed 14 measured band gaps by 0.4 eV on average, nearly always too narrow, and 28 edges of absorption by as much, either way.", "The remaining notes are on the crystal's structure and ground state.", "The crystal lies 38 meV per atom above another structure of this formula, one from the Materials Project in space group I4_1/amd."]}, "run_times": {"this_property": ["HSE06 single point with band energies (12 atoms, 45 k-points, bands at 3 k-points): 13 s on 16 vCPUs (AMD EPYC).", "r²SCAN single point with independent-particle optics (12 atoms, 128 k-points, 64-point k-mesh for the optics, 95 bands, k·p interpolation between the k-points): 52 s on 4 vCPUs (AMD EPYC).", "r²SCAN single point with independent-particle optics (12 atoms, 128 k-points, 1 k-point for the optics, 31 empty bands): 11 s on 4 vCPUs (AMD EPYC).", "Together these used 7.7 vCPU-minutes."]}}